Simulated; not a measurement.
{"formula": "MoSBr", "space_group": "F-43m", "property": "band gap under pressure", "method": {"name": "r²SCAN, from cells of slightly less and more volume with the shape and atoms relaxed, at 0 K", "program": "dft", "known_error": "In our tests of r²SCAN on nine mostly stiff crystals without moments, the gap's dE/d ln V was on average 1.0 eV from the measured one and its dE/dP 7 meV per GPa, though a soft crystal's error per GPa can be many times that."}, "values": {"gap_slope_with_pressure_meV_per_GPa": 32.9, "gap_slope_with_log_volume_eV": -1.92, "least_direct_gap_slope_with_log_volume_eV": -1.6, "hydrostatic_bulk_modulus_GPa": 58.4}, "structure": {"cell": {"a": 10.027}, "sites": [["Mo", "16e", 0.0976, 0.0976, 0.0976], ["S", "16e", 0.8689, 0.8689, 0.8689], ["Br", "16e", 0.3718, 0.3718, 0.3718]], "relaxed_in": "r²SCAN", "starting_structure": "a calculated one from the Materials Project"}, "ground_state": {"method": "r²SCAN", "program": "dft", "energy_above_hull_meV_per_atom": 0, "band_gap_eV": 1.08, "magnetic_order": "none"}, "notes_on_the_results": {"notes": ["With 2% less and more volume (steps of 0.02 in ln V), and the shape and atoms relaxed, the pressure changes by +1.23 and −1.11 GPa, which is a bulk modulus of 58.4 GPa.", "The r²SCAN gap changes by +39 meV when squeezed and by −38 meV when stretched, so dE/d ln V is −1.92 eV and dE/dP is 32.9 meV per GPa.", "The least direct gap changes by +33 meV when squeezed and by −31 meV when stretched, so its dE/d ln V is −1.60 eV and its dE/dP is 27.3 meV per GPa.", "The remaining notes are on the crystal's structure and ground state.", "At its size, the gap in r²SCAN is typically 20 to 40% too narrow, by our tests, and can be under half the real one."]}, "run_times": {"this_property": ["r²SCAN relaxation in a fixed cell, 3 runs (12 atoms, 6×6×6 k-mesh): from 7 s (2 steps) to 14 s (4 steps) on 16 vCPUs (AMD EPYC), summing to 35 s.", "r²SCAN single point with band energies, 3 runs (12 atoms, 4×4×4 k-mesh, bands at 10 k-points): 8 s each on 4 vCPUs (AMD EPYC), summing to 24 s.", "Together these used 11 vCPU-minutes."]}}